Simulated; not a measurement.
{"title": "CF₄ breaking its C–F bond, on bare In₀.₅Ga₀.₅As(110)", "sort": "an etchant's dissociation", "process": "chemical etching, by neutral molecules or atoms in a vacuum, with no ions, light or solvent", "equation": "the surface + CF₄(g) → CF₃ (on 1 As) + F (on 1 In)", "notation": "A star marks an atom that is bound to the rest of the solid, a dot a dangling bond, and (g) one molecule or atom in the gas.", "surface": "bare In₀.₅Ga₀.₅As(110).", "molecules": ["CF₄, carbon tetrafluoride"], "series": [{"series": "A molecule breaks one of its bonds on a bare surface (the surface: bare In₀.₅Ga₀.₅As(110))", "what_changes": "the etchant", "here": "CF₄"}, {"series": "A molecule breaks one of its bonds on a bare surface (the etchant: CF₄)", "what_changes": "the surface and its site", "here": "bare In₀.₅Ga₀.₅As(110)"}], "method": {"slab": "The slab was cut from the bulk crystal, with 5 atomic layers and a bare, relaxed back. The lowest 2 are held. For this record DFT relaxed all but the 24 held atoms of the slab's 60 (Ga₁₅In₁₅As₃₀), in a periodic cell of 10.16 by 14.35 Å at 90° (1.46 nm²) that is 25 Å high. The cell's sides and the held atoms' places were set beforehand, with our DFT code, another plane-wave PAW code.", "dft": "Plane-wave PAW DFT in VASP 6.6.1, with a cutoff of 500 eV, a 2×2 mesh of k-points shifted from Γ by 0.5 and 0.5 of a step, Gaussian smearing of 0.01 eV and a dipole correction. Each gas is one molecule in a box, at the same cutoff. The PAW datasets are VASP's As_GW, As_d, C_GW_new, F_GW_new, Ga_d and In_d, whose projectors are applied in real space on slabs. Of an element's two, the one with the d shell as valence is for its atoms in the bonds that the search named, those that leave, those bound to N, O or F before the step, and a gas's. Structures were converged on r²SCAN+rVV10's own forces, to 0.045 eV/Å unless a doubt says otherwise, by our optimiser, in which a learned potential only chooses the next point. Each energy is then a single point from a fresh start, with its total moment held at a whole number. Where a closed shell on a slab had orbitals that polarise easily, or a narrow gap, a start with opposed moments was tried too, and a triplet if that won, if the gap was narrow or, in r²SCAN+rVV10, if one atom had filled and empty levels close together. A molecule with a small gap was tried at other total moments. Other methods began from r²SCAN+rVV10's moments, and on a slab kept an open shell's total. The lowest state is given, and that search can miss a lower one. The values in HSE06-D3(BJ), rev-vdW-DF2 and RPBE are such single points on r²SCAN+rVV10's structures, and not those methods' own minima or saddles. RPBE has no dispersion term, so can put a state that dispersion binds, as it does a large adsorbed molecule, far too high. Short launches in RPBE start each run, seed its spins, and print the charges of r²SCAN+rVV10's orbitals, which they then hold still. Their energies and forces, of which VASP can warn, aren't used. HSE06's exact exchange is on VASP's coarser grid (PRECFOCK = Fast), which by an estimate puts about 1% of such cases off by 0.02 to 0.05 eV, or over 10% of a small value.", "search": "Paths were searched with the potential PET-MAD (PET-MAD-S 1.6, learned from r²SCAN without spin), with D3(BJ) added. From 12 choices of reacting atoms it relaxed 99 poses with the bonds half made, tried to climb from 17 of them to saddles, and drove the bonds from 10 other starts, and found 26 paths, repeats included. The choices were of these sorts: with only F drawn to In; with only F drawn to Ga; with F drawn to In and C to As; with F drawn to Ga and C to As; with F drawn to In and C to Ga; with F drawn to Ga and C to In. 8 of the lowest paths were then tried in DFT. The record gives one that runs downhill from the gas if there is one, and otherwise the lowest, preferring those without side reactions. Each saddle has a negative curvature in DFT, and was followed down on both sides. A lower path, or another reaction altogether, may exist. Any barrier between the gas and the path's start wasn't searched for in DFT. Beside those counts, a second search from 40 new starts, with another learned potential, offered DFT two further paths. The path that is given came from it. The lowest product was also sought by a second search, from new starts.", "zero_point_terms": "They are harmonic, from the vibrations of 9 atoms at and around the reacting bonds, with all the others held. DFT's are from central differences of 0.03 Å, which soften the turning of an X–H, so that a free H₂'s or HF's reads up to about 200i cm⁻¹. "}, "known_errors": ["This sort of step hasn't been checked against measurements. Where 17 saddles from the same search were set against experiments, mostly for small molecules on silicon and metals, r²SCAN+rVV10's energy from the gas was off by 0.38 eV on average (70% of their mean size), and too low in 16. These checks, and any counts of repeated searches, are from calculations in our DFT code, another code. The quickest 26 of 28 steps that were searched afresh in both codes had the same sort of outcome, though in one a search found only a part of the path. Their r²SCAN+rVV10 barriers and other energies differed by a mean 0.018 eV (under 2%), and by at most 0.05 eV but for two reaction energies (0.13 and 0.28 eV), whose searches probably found different products. The other 2 weren't compared.", "In a random 44 steps with a whole barrier, a harder search from another seed moved that by a mean 0.04 eV (3%), and lowered no highest saddle by over 0.05 eV, but in two it found only a barrier 0.3 or 0.5 eV (5 or 48%) higher. Of eight with a partial or stray path, it lowered one by 1.05 eV (75% of those barriers' mean). Of 11 with no barrier, it gave a saddle in one. ", "Energies are electronic ones, extrapolated to no smearing, with no zero-point, thermal or entropy terms and no spin–orbit coupling. They hold for this slab and coverage, and the slab's size wasn't varied for this case.", "The usual search tries only some starts, at nearby pairs of sites, so for a dissociation it can miss a much easier route, such as an attack from another side or by a farther atom."], "doubts": ["The alloy is modelled as ordered, with alternate cube planes of In and Ga, so that the two alternate along the face's chains.", "Some of these results are doubtful; see the notes after them."], "reacting_bonds": {"mechanism_searched": "One C–F bond parts. The halves were drawn towards open atoms of the surface, but are free to end anywhere, or to part further.", "site_and_mechanism": "with only F drawn to In", "bonds_to_break": ["F62–C61"], "pairs_that_the_search_drew_together": ["In52–F62"]}, "outcome": "One saddle was found on the path. The lowest product found with no other bond of the gas parted is CF₃ (on 1 As) + F (on 1 Ga).", "values": [{"quantity": "barrier"}, {"quantity": "saddle's energy from the gas"}, {"quantity": "reverse barrier"}, {"quantity": "largest rise"}, {"quantity": "adsorption energy", "definition": "The energy of the path's start less that of the reactants apart. It's negative where the gas binds, before it reacts. Only places near the reacting sites were searched.", "eV": {"r²SCAN+rVV10": -0.23, "HSE06-D3(BJ)": -0.18, "rev-vdW-DF2": -0.15, "RPBE": 0.17}, "agreement": "The slab's 3 methods with dispersion agree on the sign, and span 0.08 eV, or 35% of r²SCAN+rVV10's value. RPBE, without dispersion, has the opposite sign to r²SCAN+rVV10.", "zero_point_term_to_add_eV": {"r²SCAN+rVV10": 0.01}}, {"quantity": "reaction energy", "definition": "The energy of the path's end less that of the reactants apart. It's negative where the step releases energy. The product is the minimum in which this path ends, and may not be the lowest.", "eV": {"r²SCAN+rVV10": -0.27, "HSE06-D3(BJ)": -0.07, "rev-vdW-DF2": -0.24, "RPBE": 0.3}, "agreement": "The slab's 3 methods with dispersion agree on the sign, and span 0.20 eV, or 74% of r²SCAN+rVV10's value. RPBE, without dispersion, has the opposite sign to r²SCAN+rVV10.", "zero_point_term_to_add_eV": {"r²SCAN+rVV10": -0.04}}, {"quantity": "reaction energy to the lowest product found", "definition": "The energy of the same bond's splitting, to the lowest product of a separate search over sites and conformers, which a learned potential proposed and DFT relaxed. No path to that product was calculated. This case's series take this value. Its route or site: with F drawn to Ga and C to As. In it As49 is bonded to C61, Ga44, Ga55 and In52; Ga55 is bonded to F62, As58, As46 and As49; C61 is bonded to F63, F65, F64 and As49; F62 is bonded to Ga55.", "eV": {"r²SCAN+rVV10": -0.9, "HSE06-D3(BJ)": -0.77, "rev-vdW-DF2": -0.86, "RPBE": -0.33}, "agreement": "The slab's 3 methods with dispersion agree on the sign, and span 0.13 eV, or 14% of r²SCAN+rVV10's value. RPBE, without dispersion, has the same sign as r²SCAN+rVV10."}], "states": {"about": "All of these are r²SCAN+rVV10's, unless a key names another method. An atom's number is its place in the cell, and a bonded neighbour is any atom within about 1.3 times the sum of the covalent radii, which at a saddle can be a mere contact. Energies count from the surface before the step, with any arriving gas far away. An imaginary wavenumber is from DFT's curvature along a direction that the optimiser's model gave, so its size is roughly a lower limit. An atom's moment is that within its Voronoi cell. A slab's gap and edges are those of the whole thin slab at its k-points, surface states and underside included, so they aren't the material's own. Those points omit Γ, so they can overstate even the slab's gap, and serve only to compare states. Where a molecule has no bound empty level, its LUMO is a state of its box. The dipole is the whole cell's, and is positive where its positive end is on top. Bader's charges are from VASP's smooth valence density, in basins that critic2 found, and in tests lay up to 0.23 e from those of our DFT code (about 6% of Si's, and 10% of H's). ", "in_order": [{"state": "the surface before the step", "is": "a minimum", "bonded_neighbours_Å": {"In52": "As37 2.59, As60 2.60, As49 2.61"}, "bader_charges_e": {"In52": 0.72}, "gap_eV": {"r²SCAN+rVV10": 1.64, "HSE06-D3(BJ)": 1.97}, "band_edges_from_the_vacuum_eV": {"r²SCAN+rVV10": {"highest_filled": -5.39, "lowest_empty": -3.75}, "HSE06-D3(BJ)": {"highest_filled": -5.54, "lowest_empty": -3.56}}, "dipole_e_Å": 0.0}, {"state": "the arriving gas", "is": "a molecule of CF₄", "lengths_Å": {"F62–C61": 1.32}, "bonded_neighbours_Å": {"C61": "F64 1.32, F65 1.32, F62 1.32, F63 1.32", "F62": "C61 1.32"}, "bader_charges_e": {"C61": 2.64, "F62": -0.66}, "homo_lumo_gap_eV": {"r²SCAN+rVV10": 10.78, "HSE06-D3(BJ)": 11.86}}, {"state": "the path's start", "is": "a minimum", "energy_eV": -0.23, "lengths_Å": {"F62–C61": 1.34, "In52–F62": 2.87}, "bonded_neighbours_Å": {"In52": "As37 2.59, As60 2.60, As49 2.61", "C61": "F63 1.32, F65 1.32, F64 1.32, F62 1.34", "F62": "C61 1.34"}, "bader_charges_e": {"In52": 0.76, "C61": 2.63, "F62": -0.69, "sum over the atoms from the gas": -0.04}, "gap_eV": {"r²SCAN+rVV10": 1.64, "HSE06-D3(BJ)": 1.97}, "dipole_e_Å": 0.09}, {"state": "the saddle", "is": "a saddle", "energy_eV": 2.06, "lengths_Å": {"F62–C61": 1.97, "In52–F62": 2.2}, "imaginary_wavenumber_per_cm": 284, "bonded_neighbours_Å": {"In52": "F62 2.20, As37 2.59, As49 2.62, As60 2.67", "C61": "F63 1.30, F64 1.31, F65 1.33", "F62": "In52 2.20"}, "bader_charges_e": {"In52": 0.97, "C61": 2.17, "F62": -0.68, "sum over the atoms from the gas": -0.49}, "moments_muB": {"cell": 0.0, "C61": -0.21, "As51": 0.17}, "gap_eV": {"r²SCAN+rVV10": 0.53, "HSE06-D3(BJ)": 0.87}, "dipole_e_Å": 0.04}, {"state": "the path's end", "is": "a minimum", "energy_eV": -0.27, "lengths_Å": {"F62–C61": 3.25, "In52–F62": 2.01}, "bonded_neighbours_Å": {"In52": "F62 2.01, As37 2.64, As49 2.64, As60 2.65", "C61": "F63 1.33, F64 1.35, F65 1.35, As51 2.03", "F62": "In52 2.01"}, "bader_charges_e": {"In52": 1.09, "C61": 1.69, "F62": -0.76, "sum over the atoms from the gas": -1.09}, "gap_eV": {"r²SCAN+rVV10": 1.61, "HSE06-D3(BJ)": 1.99}, "dipole_e_Å": -0.31, "other_bonds_since_the_reactants": "As51–C61 formed"}]}, "structures": {"about": "Positions in Å of the reacting groups and the atoms that hold them, with the vacuum along +z. The minima and saddles are r²SCAN+rVV10's. The slab is periodic in its plane, so two bonded atoms may be printed a cell apart.", "the path's start": "As37 -0.83 -1.26 12.47; As49 -0.68 2.59 14.79; As51 -4.06 -2.19 14.78; In52 0.31 0.25 14.24; As60 2.78 -0.13 14.98; C61 -1.63 -0.67 17.41; F62 -1.04 -1.19 16.32; F63 -2.24 -1.63 18.07; F64 -0.69 -0.13 18.17; F65 -2.49 0.26 17.04", "the saddle": "As37 -0.80 -1.25 12.40; As49 -0.69 2.58 14.80; As51 -4.05 -2.25 14.64; In52 0.04 0.08 14.46; As60 2.63 -0.15 15.04; C61 -2.97 -0.62 16.72; F62 -1.48 -1.10 15.53; F63 -2.93 -1.64 17.52; F64 -2.20 0.36 17.15; F65 -4.18 -0.09 16.61", "the path's end": "As37 -0.76 -1.19 12.49; As49 -0.67 2.57 14.83; As51 -4.23 -2.46 14.40; In52 0.16 0.07 14.62; As60 2.78 -0.05 15.02; C61 -3.76 -1.51 16.13; F62 -0.53 -1.37 15.83; F63 -2.91 -2.24 16.85; F64 -3.23 -0.29 15.92; F65 -4.87 -1.34 16.88"}, "notes_on_the_results": {"doubts": ["The single point of the saddle has a force of 0.19 eV/Å, where the run that made its structure had 0.03. That run had no spin, and the single point has moments."]}, "run_times": ["search for the step's paths with the learned potential PET-MAD and D3(BJ) (65 atoms): 1,133 s on 16 vCPUs (AMD EPYC).", "starts for a second search with the learned potential PET-MAD and D3(BJ) (65 atoms): 174 s on 8 vCPUs (AMD EPYC).", "searches for saddles and their ends with a learned potential, and not DFT (65 atoms): 102 s on one shared H100.", "single points on a second search's paths with the learned potential PET-MAD and D3(BJ) (65 atoms): 38 s on 4 vCPUs (AMD EPYC).", "r²SCAN+rVV10 relaxation in VASP, with the learned potential PET-MAD choosing the steps, 7 runs (60 to 65 atoms): 762 to 2,890 s each on 32 vCPUs (AMD EPYC, Intel Xeon).", "r²SCAN+rVV10 single point in VASP, after a rough start in RPBE, 10 runs (60 to 65 atoms): 1,379 to 5,004 s each on 32 vCPUs (AMD EPYC, Intel Xeon).", "r²SCAN+rVV10 relaxation of a molecule in VASP, with the learned potential PET-MAD choosing the steps (5 atoms): 335 s on 8 vCPUs (AMD EPYC).", "r²SCAN+rVV10 single point of a molecule in VASP, after a rough start in RPBE (5 atoms): 136 s on 8 vCPUs (AMD EPYC).", "r²SCAN+rVV10 search for saddles and their ends in VASP, with the learned potential PET-MAD choosing the steps, 2 runs (65 atoms): 21,179 to 87,538 s each on 32 vCPUs (AMD EPYC).", "search for the lowest product with the learned potential PET-MAD and D3(BJ) (65 atoms): 201 s on 16 vCPUs (Intel Xeon).", "first guesses at the step's saddles with the learned potential PET-MAD and D3(BJ) (65 atoms): 121 s on 16 vCPUs (Intel Xeon).", "relaxations with a learned potential, and not DFT (65 atoms): 49 s on one shared H100.", "checks of the proposed structures with the learned potential PET-MAD and D3(BJ) (65 atoms): 24 s on 8 vCPUs (Intel Xeon).", "rev-vdW-DF2 single point in VASP, after a rough start in RPBE, 5 runs (60 to 65 atoms): 887 to 4,414 s each on 32 vCPUs (AMD EPYC, Intel Xeon).", "RPBE single point in VASP, after a rough start in RPBE, 5 runs (60 to 65 atoms): 543 to 1,549 s each on 32 vCPUs (AMD EPYC, Intel Xeon).", "HSE06-D3(BJ) single point in VASP, after a rough start in RPBE, 5 runs (60 to 65 atoms): 8,792 to 31,052 s each on 32 vCPUs (AMD EPYC, Intel Xeon).", "rev-vdW-DF2 single point of a molecule in VASP, after a rough start in RPBE (5 atoms): 41 s on 8 vCPUs (AMD EPYC).", "RPBE single point of a molecule in VASP, after a rough start in RPBE (5 atoms): 19 s on 8 vCPUs (AMD EPYC).", "HSE06-D3(BJ) single point of a molecule in VASP, after a rough start in RPBE (5 atoms): 29 s on 8 vCPUs (AMD EPYC).", "r²SCAN+rVV10 force constants by finite differences in VASP, 4 runs (60 to 65 atoms): 3,844 to 24,689 s each on 32 vCPUs (AMD EPYC, Intel Xeon).", "r²SCAN+rVV10 force constants by finite differences in VASP (5 atoms): 697 s on 8 vCPUs (AMD EPYC)."]}